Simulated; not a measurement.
{"formula": "FeRhIr", "space_group": "P3m1", "property": "plasma frequency and Fermi velocity", "method": {"name": "r²SCAN", "program": "The DFT code and BoltzTraP2 26.3.1", "known_error": "In our tests on 28 metals, its plasma frequencies missed the measured ones by 13% in the median and were mostly too high, most of all in the magnets Fe and FeSn, at 1.7 and 2.6 times the measured."}, "notes": ["BoltzTraP2 interpolated the bands from 2070 irreducible k-points. The sums over the Fermi surface are at 300 K, without spin–orbit coupling. The plasma frequency is Drude's, unscreened. All electrons are taken to have one mean free path λ, which isn't calculated. Correlations that make electrons heavier are left out.", "These are the figures of the magnetic order that is given, and can change much with that order.", "The remaining notes are on the crystal's structure and ground state.", "r²SCAN puts the magnetic metals Cr, Fe and Co too low in energy beside many of their compounds, so one that has been made can seem unstable, most of all where that element is among its competing phases.", "r²SCAN can give a metal moments that are too large, or that the real one lacks, and can choose the wrong order."], "structure": {"cell": {"a": 2.695, "c": 6.45}, "sites": [["Fe", "1a", 0, 0, 0], ["Rh", "1b", "1/3", "2/3", 0.3213], ["Ir", "1c", "2/3", "1/3", 0.6776]], "relaxed_in": "r²SCAN", "starting_structure": "a calculated one from the Alexandria database"}, "values": {"plasma_frequency_eV": 5.56, "rms_fermi_velocity_1e5_m_per_s": 3.62, "resistivity_times_mean_free_path_1e-16_ohm_m2": 6.91, "lowest_plasma_frequency_eV": 2.95, "highest_plasma_frequency_eV": 6.48, "resistivity_times_mean_free_path_along_best_axis_1e-16_ohm_m2": 5.34, "resistivity_times_mean_free_path_along_worst_axis_1e-16_ohm_m2": 16.8}, "ground_state": {"method": "r²SCAN", "program": "dft", "energy_above_hull_meV_per_atom": 108, "magnetic_order": "antiferromagnetic"}, "notes_on_the_results": {"notes": ["The plasma frequency is 6.48 eV in the ab plane and 2.95 along c, with a root mean square of 5.56. On their own k-mesh, these sums have 1.22 states per eV and atom at the Fermi level.", "The resistivity times λ is 5.34 × 10⁻¹⁶ Ω m² in the ab plane and 16.8 along c, with a harmonic mean of 6.91."]}, "run_times": {"this_property": ["r²SCAN single point with band energies, 11 runs (6 atoms, 1,296 k-points, spin-polarised): from 11 s (bands at 101 k-points) to 40 s (bands at 320 k-points) on 16 vCPUs, summing to 4.9 min.", "BoltzTraP2, band interpolation and Boltzmann transport, 4 runs (6 atoms): from 22 s (22 bands, 101 irreducible k-points) to 46 s (24 bands, 2,070 irreducible k-points) on 4 vCPUs (AMD EPYC), summing to 1.9 min.", "Together these used 86 vCPU-minutes."]}}